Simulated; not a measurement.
{"formula": "Fr3K2H5", "space_group": "C2/m", "property": "spin–orbit splittings at the band edges", "method": {"name": "r²SCAN with spin–orbit coupling", "program": "dft", "known_error": "In our tests on 11 semiconductors with no atom heavier than tellurium, r²SCAN's split-off energies were typically 5% under the measured ones (in Carrier and Wei, arXiv:cond-mat/0403409), while its gaps are usually too narrow, and its spin splittings have had only one test against measurement (Sakano et al., arXiv:1205.3005)."}, "notes": ["The bands, and so the gap, were made self-consistent with spin–orbit coupling, with no atom moved.", "The crystal has an inversion, which with time reversal keeps every level twofold, so no band's spins are split.", "Coordinates of k are in the reciprocal axes of the conventional cell.", "The remaining notes are on the crystal's structure and ground state.", "Nearly all the compounds of Fr from which the hull is built are copies of like elements' compounds, so a missing competing phase is likelier than usual.", "The gap in r²SCAN+rVV10 is typically 20 to 30% too narrow, by our tests."], "values": {"r²SCAN_gap_without_the_coupling_eV": 2.55, "r²SCAN_gap_with_the_coupling_eV": 2.53, "valence_top_at": "zone-boundary point k = (1, 0, −0.5)", "conduction_bottom_at": "zone-boundary point k = (0, 0, 0.5)", "valence_spin_splitting_meV": 0, "valence_spin_splitting_coefficient_α_eV_Å": 0, "conduction_spin_splitting_meV": 0, "conduction_spin_splitting_coefficient_α_eV_Å": 0}, "structure": {"cell": {"a": 14.224, "b": 4.32, "c": 10.677, "beta": 119.88}, "sites": [["Fr", "2a", 0, 0, 0], ["Fr", "4i", 0.2053, 0, 0.7951], ["K", "4i", 0.3971, 0, 0.5928], ["H", "2c", 0, 0, 0.5], ["H", "4i", 0.1957, 0, 0.3295], ["H", "4i", 0.4137, 0, 0.1274]], "relaxed_in": "r²SCAN+rVV10", "starting_structure": "a guess, made by putting other elements into another crystal's structure, with its cell estimated from like compounds, by learned potentials and a fit to DFT's volumes"}, "ground_state": {"method": "r²SCAN+rVV10", "program": "dft", "energy_above_hull_meV_per_atom": 24, "magnetic_order": "none"}, "notes_on_the_results": {"notes": ["Without the coupling, neither edge is a threefold level that lies clear of the other bands, so no split-off energy is given."]}, "run_times": {"this_property": ["r²SCAN single point, 2 runs (10 atoms): 11 s (36 k-points) and 19 s (144 k-points) on 4 vCPUs (Intel Xeon).", "r²SCAN single point with band energies (10 atoms, 36 k-points, bands at 87 k-points): 6 s on 16 vCPUs (Intel Xeon).", "r²SCAN single point with band energies, 2 runs (10 atoms, 36 k-points): 15 s (bands at 11 k-points) and 22 s (bands at 34 k-points) on 4 vCPUs (Intel Xeon).", "r²SCAN+SOC single point with band energies (10 atoms, 36 k-points, with a search for the band edges over many further k-points): 69 s on 16 vCPUs (AMD EPYC).", "Together these used 24 vCPU-minutes."]}}